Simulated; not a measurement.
{"formula": "In2W3O12", "space_group": "Pbcn", "property": "surface energy and band edges", "of": {"face": "(0 1 1)", "termination": "half a plane of O, with O at 0.52 Å, W (out of In2W2) at 1.59 Å, half a plane of O at 1.75 Å, In2W (out of In2W2) at 1.98 Å, O at 2.18 Å, O at 2.26 Å, 2 O at 2.36 Å, 2 O at 2.84 Å, WO at 3.35 Å, half a plane of O at 3.45 Å and WO at 3.60 Å beneath it as cut"}, "method": {"name": "r²SCAN on a slab", "program": "dft"}, "notes": ["The cut isn't flat, but goes round some atoms.", "The cut breaks 6.5 In–O (2.11 to 2.15 Å) bonds per nm², for the two new faces together.", "The slab is bare and stoichiometric. A learned potential (PET-OMat) chose its cut and starting positions, from which r²SCAN relaxed it, with its middle held.", "The values leave out spin–orbit coupling.", "The remaining notes are on the crystal's structure and ground state.", "In a wide-gap oxide of Ti, V, Nb, Ta, Mo or W, the gap in r²SCAN is typically 0 to 15% below the measured edge of absorption, by our tests."], "caution": "Some of these results are doubtful; see the notes after them.", "values": {"surface_energy_J_per_m2": null, "ionisation_energy_eV": null, "electron_affinity_eV": null}, "structure": {"cell": {"a": 13.412, "b": 9.7, "c": 9.796}, "sites": [["In", "8d", 0.1191, 0.2508, 0.0362], ["W", "4c", 0, 0.5243, 0.25], ["W", "8d", 0.1453, 0.1012, 0.3791], ["O", "8d", 0.0282, 0.175, 0.4184], ["O", "8d", 0.0574, 0.3718, 0.876], ["O", "8d", 0.0924, 0.4181, 0.1742], ["O", "8d", 0.1402, 0.0798, 0.9039], ["O", "8d", 0.1736, 0.1334, 0.2049], ["O", "8d", 0.2372, 0.1749, 0.4866]], "relaxed_in": "r²SCAN", "starting_structure": "a calculated one from the Materials Project", "slab": {"atoms": 204, "thickness_A": 20.7, "surface_cell": {"a": 13.41, "b": 13.79, "gamma": 90.0}}}, "ground_state": {"method": "r²SCAN", "program": "dft", "energy_above_hull_meV_per_atom": 9, "magnetic_order": "none"}, "notes_on_the_results": {"notes": ["More than 3.5 Å below the face, neighbouring atoms move 0.6 Å against each other as the slab relaxes, so it may no longer be a piece of this crystal. So its figures are unreliable, and none is given as a value."], "on_the_method": {"known_error": "None applies, since it gives no value."}}, "run_times": {"this_property": ["The learned potential PET-OMat, first guess at the structure, which DFT may not use (68 atoms): 24 s on 4 vCPUs (AMD EPYC).", "The learned potential PET-OMat, screening and relaxations of candidate slabs, 6 runs: from 8 s (at most 128 atoms) to 13 min (at most 200 atoms, 8 faces) on 16 vCPUs, summing to 31 min.", "r²SCAN relaxation in a fixed cell, 7 runs (4 k-points, cell with vacuum): from 36 s (68 atoms, 7 steps) to 6.9 min (204 atoms, 10 steps) on 16 vCPUs (AMD EPYC), summing to 24 min.", "r²SCAN single point, 12 runs: from 15 s (68 atoms, 18 k-points) to 2.9 min (204 atoms, 4 k-points, cell with vacuum) on 16 vCPUs (AMD EPYC), summing to 13 min.", "r²SCAN single point with band energies, 4 runs: from 11 s (68 atoms, 8 k-points, bands at 1 k-point) to 11 min (204 atoms, 4 k-points, bands at 12 k-points, cell with vacuum) on 16 vCPUs (AMD EPYC), summing to 19 min.", "r²SCAN single point with band energies (68 atoms, 4 k-points, bands at 1 k-point): 30 s on 4 vCPUs (AMD EPYC).", "HSE06 single point with band energies (68 atoms, 4 k-points, bands at 1 k-point): 50 s on 32 vCPUs (AMD EPYC).", "HSE06 single point, 2 runs (cell with vacuum): 1.9 min (68 atoms, 4 k-points) and 3.2 min (136 atoms, 2 k-points) on 16 vCPUs (AMD EPYC).", "Together these used 25 vCPU-hours.", "These runs were for 4 cuts of its faces together."]}}